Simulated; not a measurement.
{"property": "capture of carriers at a defect's level", "host": "hafnon, HfSiO₄", "formula": "HfSiO4", "space_group": "I4_1/amd", "defect": "Al on a site of Si", "symbol": "Al_Si", "level": "(0/-1)", "series": ["Capture at the levels of Al_Si in hafnon, HfSiO₄", "Capture at the (0/-1) level of Al_Si in hafnon, HfSiO₄, alone and with a neighbouring defect", "Capture at the (0/-1) level of defects on a site of Si in hafnon, HfSiO₄", "Capture at the (0/-1) level of Al on a cation's site, in several hosts"], "method": "Every value is calculated by DFT, and not measured, in our plane-wave PAW DFT code. Each is under its method's name: the screened hybrid HSE06; DD-r²SCAN, which is r²SCAN with a share of 1/ε∞ = 0.269 of unscreened exact exchange; the middle-range hybrid HISS; or plain r²SCAN, whose gap is too narrow. The cell has 180 sites, on r²SCAN's lattice, with one mean-value k-point and smooth cutoffs centred on 510 eV (HSE06 and HISS) and 540 eV (DD-r²SCAN and r²SCAN). Each charge's start came from a search of many sites, shapes and spins in r²SCAN and HSE06, on an earlier build. HSE06 relaxed those starts. To find two states that a downhill path joins, one charge's structure is then given the other charge and relaxed. Each method relaxed both states at those spins, and followed each along the line through the minima, with closed shells kept unpolarised. Lower electronic states were searched for at both minima's structures, and not at the other points. The points take a looser SCF tolerance than the default, which moved a test's energy by under 0.2 meV. Where the carrier leaves its orbital on the defect, the difference of the two curves is extended as a straight line. Levels have Kumagai and Oba's correction (Phys. Rev. B 89, 195205), and count from that method's own band edges. The ions beyond the cell are added, as a second vibration that a point charge displaces, to the relaxation energies, Huang–Rhys factors, light, barriers and cross-sections. Cross-sections follow Alkauskas, Yan and Van de Walle (Phys. Rev. B 90, 075202), on each method's anharmonic curves. All take HSE06's electron–phonon coupling with the bands within 26 meV of the edge, uncorrected for the cell's charge, and a point charge's Sommerfeld factor at HSE06's harmonic mean mass. That analysis is by our own code. There is no spin–orbit coupling, dispersion term, vibrational entropy or narrowing of the gap by vibrations.", "lab_check": {"result": "This kind missed most of the marks that were set before it was compared with measurements. Only its levels passed. The figures are HSE06's, mostly for Si, Ge and GaN, and no gate oxide or silicon nitride was checked.", "levels": "Passed in HSE06 and DD-r²SCAN, and missed in the other two. 55 of 57 were found, and missed by 0.13 eV on average (10% of the gap), and by up to 0.67. DD-r²SCAN's missed by 0.13, HISS's by 0.18 and r²SCAN's by 0.28. Differences within a host missed by 0.14 eV, which is 90% of their mean size, though those over 0.2 eV had the right sign in 93% of pairs. The only three in oxides (Ga₂O₃ and ZnO) were all about 0.4 eV too shallow (34 to 71% of their depth). HSE06's gaps of GaN and AlN are 8% too narrow, and the other hybrids' 5 to 16% too wide. Oxides' gaps may be further off.", "relaxation_energies": "Missed. 20 were too large by 0.17 eV on average (53% of the measured mean), as an offset and not a factor, and the other hybrids' were larger still. In GaN about 0.07 eV of that comes from how the measured ones are defined. Changes within a host were good to 28%, and those over 0.1 eV had the right sign in 96% of pairs. Ten phonon energies were 37% too low, largely as they leave out the ions beyond the cell.", "light": "Missed. All 16 energies were too low, by 0.45 eV on average (17%; DD-r²SCAN's missed by 12% and HISS's by 11%) and by up to 1.3 in ZnO, though changes over 0.2 eV within a host all had the right sign. Ten widths in GaN were within 11% on average, but their order was unreliable.", "cross_sections": "Missed badly. 30 of 44 got a value. The 16 that release under three times their relaxation energy were off by a median factor of 10, and by up to 10⁵. The other 14 were off by a median factor of about 6,000, and by up to 10¹⁰ or more, nearly all too low, as were all 7 at attractive centres.", "barriers": "Missed. The cross-sections' own had a value for only 11, which missed by 0.02 eV on average, or as much as their size. Of the 16 classical barriers on the curves, 8 were under 0.1 eV, and the rest were 0.12 to 2.3 eV. So a high barrier or a small cross-section here doesn't show that the real capture is slow."}, "known_error": "A random sample, of 69 levels of 25 defects, was repeated in HSE06 in a cell about twice as large, at one k-point. In gaps over 2 eV the levels moved by 0.3% of the gap on average, the relaxation energies by 1.5% of their mean and the barriers by 5% of theirs. In narrower gaps those were 1.3%, 7% and 27%, the last mostly in a few cases. Cross-sections typically moved under twofold, but at worst by over 10⁵ (in Ge). By the later, fuller set of those repeats, about one in nine distances between the minima, and one in seven Huang–Rhys factors, moved by 10% or more. Searching 26 crossings in all coordinates changed their barriers by about 20% of their mean, and lowered 5 by over 0.1 eV. In a small cell, VASP's HSE06 repeated 172 sums of the two relaxation energies to 0.3% of their mean in the wider gaps, and to 0.5% in the narrower. In one more it ended in another electronic state, and was 55% higher. A barrier that rests on an extended curve is rough. Searching 61 defects again, with three times the random moves, found a lower state at 7 of their 183 stable charges (4%).", "definitions": "Q is the mass-weighted distance along the straight line from the higher charge's minimum (x = 0) to the lower's (x = 1). A charge's relaxation energy is its energy at the other's structure above its own minimum. Its phonon energy is from the cell's curvature along Q about that minimum, and its Huang–Rhys factor counts the phonons in its relaxation. A barrier on the curves is the least classical energy at which the two states meet, with the carrier at its band's edge. Tunnelling or a crossing off the line can make a real activation energy far lower, and a repulsive centre's field adds to it. Marcus's is (released − λ)²/4λ, for the mean relaxation energy λ, where the two are within twofold. A capture is inverted if it releases more than the final charge's relaxation energy. Light's energies are vertical ones, between the level and that band's edge. They're given where they lie in the gap and both charges keep the carrier on the defect, and don't show that it glows. A width is at half height, for a Gaussian. It takes one vibration along the line for all those in the cell, and so is narrower than they would give wherever soft and stiff ones both take part. A cross-section is for direct capture by many phonons alone, into one final structure, and is the coefficient over √(3kT/m), with the density-of-states mass. It leaves out capture through excited or hydrogen-like states, other vibrations, Auger capture and light, so a real one can be far larger. The carrier is taken to be in its band, though many oxides trap holes by themselves. A host's atom between the sites, with an empty site beside it, has sometimes just swung aside by about 1 Å, with its bonds whole. A small v is a vacancy.", "notes_with_values_in_HSE06_unless_they_name_another_method": ["Some of these results are doubtful; see the notes after them."], "band_gap_eV": {"HSE06": 7.24, "DD-r²SCAN": 8.59, "HISS": 8.21, "r²SCAN": 5.99}, "level_above_valence_band_eV": {"HSE06": 0.65, "DD-r²SCAN": 1.45, "HISS": 1.26, "r²SCAN": 0.15}, "distance_between_the_minima_u½Å": {"HSE06": 2.91, "DD-r²SCAN": 3.13, "HISS": 3.18, "r²SCAN": 1.05}, "longest_move_of_an_atom_Å": {"HSE06": 0.17, "DD-r²SCAN": 0.19, "HISS": 0.19, "r²SCAN": 0.03}, "part_of_each_relaxation_energy_from_ions_beyond_the_cell_eV": 0.31, "states": [{"charge": 0, "net_spin_μB": 1, "structure_in_HSE06": "One Al lies on a 4-fold site of Si, with 4 O at 1.70 to 1.81 Å.", "relaxation_is_a_rough_one_from_an_extended_curve_in": "HSE06 and r²SCAN", "relaxation_energy_eV": {"HSE06": 1.05, "DD-r²SCAN": 1.16, "HISS": 1.32, "r²SCAN": 0.38}, "phonon_energy_meV": {"HSE06": 28, "DD-r²SCAN": 30, "HISS": 30, "r²SCAN": 24}, "Huang_Rhys_factor": {"HSE06": 30.0, "DD-r²SCAN": 32.0, "HISS": 37.0, "r²SCAN": 6.3}}, {"charge": -1, "net_spin_μB": 0, "structure_in_HSE06": "One Al lies on a 4-fold site of Si, with 4 O at 1.72 to 1.73 Å.", "relaxation_energy_eV": {"HSE06": 1.35, "DD-r²SCAN": 1.51, "HISS": 1.57, "r²SCAN": 0.44}, "phonon_energy_meV": {"HSE06": 34, "DD-r²SCAN": 34, "HISS": 34, "r²SCAN": 32}, "Huang_Rhys_factor": {"HSE06": 34.0, "DD-r²SCAN": 39.0, "HISS": 40.0, "r²SCAN": 7.4}}], "electron_capture": {"reaction": "Al_Si(0) + e⁻ → Al_Si(-1)", "centre": "neutral", "energy_released_eV": {"HSE06": 6.59, "DD-r²SCAN": 7.14, "HISS": 6.95, "r²SCAN": 5.84}, "barrier_rests_on_an_extended_curve_in": "r²SCAN", "barrier_on_the_curves_eV": {"HSE06": "over 2.5", "DD-r²SCAN": "over 2.5", "HISS": "over 2.5", "r²SCAN": "over 2.5"}, "Marcus's_barrier_eV": {"HSE06": "over 2.5", "DD-r²SCAN": "over 2.5", "HISS": "over 2.5", "r²SCAN": "over 2.5"}, "emitted_light_eV": {"HSE06": 5.24, "DD-r²SCAN": 5.62, "HISS": 5.38, "r²SCAN": 5.4}, "its_width_at_0_K_eV": {"HSE06": 0.6, "DD-r²SCAN": 0.61, "HISS": 0.61, "r²SCAN": 0.44}, "absorbed_light_that_frees_the_carrier_eV": {"DD-r²SCAN": 8.3}, "doubts_on_the_cross_section": "In HSE06 the capture releases over three times its relaxation energy, where one vibration gives far too little, and other routes usually take over.", "direct_multiphonon_cross_section_at_300_K_cm²": {"HSE06": "under 1e-24", "DD-r²SCAN": "under 1e-24", "HISS": "under 1e-24", "r²SCAN": "under 1e-24"}, "in_HSE06": {"coupling_eV_per_u½Å": 0.01, "coupling_taken_at": "Al_Si(0)", "Sommerfeld_factor_at_300_K": 1.0}}, "hole_capture": {"reaction": "Al_Si(-1) + h⁺ → Al_Si(0)", "centre": "attractive", "energy_released_eV": {"HSE06": 0.65, "DD-r²SCAN": 1.45, "HISS": 1.26, "r²SCAN": 0.15}, "barrier_rests_on_an_extended_curve_in": "HSE06, DD-r²SCAN, HISS and r²SCAN", "barrier_on_the_curves_eV": {"HSE06": 0.04, "DD-r²SCAN": 0.0, "HISS": 0.01, "r²SCAN": 0.04}, "Marcus's_barrier_eV": {"HSE06": 0.06, "DD-r²SCAN": 0.0, "HISS": 0.01, "r²SCAN": 0.04}, "emitted_light_eV": {"DD-r²SCAN": 0.29}, "absorbed_light_that_frees_the_carrier_eV": {"HSE06": 2.0, "DD-r²SCAN": 2.96, "HISS": 2.83, "r²SCAN": 0.59}, "doubts_on_the_cross_section": "A value over 1.2e-14 cm² passes what s-wave scattering allows at 300 K, so it only shows that the capture is very fast.", "direct_multiphonon_cross_section_at_300_K_cm²": {"HSE06": 7.6e-13, "DD-r²SCAN": 3.3e-12, "HISS": 2.7e-12, "r²SCAN": 2.7e-13}, "its_range_among_the_hybrids_in_decades": 0.6, "in_HSE06": {"coupling_eV_per_u½Å": 0.063, "coupling_taken_at": "Al_Si(0)", "Sommerfeld_factor_at_300_K": 21.0, "coefficient_at_300_K_cm³_per_s": 4.7e-06, "cross_section_cm²": {"150 K": 1.3e-12, "450 K": 5.8e-13}, "its_activation_energy_near_300_K_eV": -0.02}}, "agreement_between_methods": {"the_level_lies": {"in the gap's lower half": "HSE06, DD-r²SCAN, HISS and r²SCAN"}, "the_lower_barrier_on_the_curves_is": {"the hole's": "HSE06, DD-r²SCAN, HISS and r²SCAN"}, "the_electron's_capture_is": {"inverted": "HSE06, DD-r²SCAN, HISS and r²SCAN"}, "the_hole's_capture_is": {"not inverted": "HSE06, HISS and r²SCAN", "inverted": "DD-r²SCAN"}, "range_of_λ_among_the_hybrids_as_percent_of_its_mean": 18}, "atoms_in_HSE06": {"orbital_that_takes_the_carrier": "By Löwdin's projections at x = 0.5 and one k-point, which can make like atoms differ, it has 59% on O4 (mostly p), and 3% on the half of the atoms that is furthest from the defect.", "bonds_and_near_distances_that_change_most_Å_from_0_to_-1": ["O4–Hf1 2.350 → 2.178", "Hf2–O4 2.196 → 2.029", "O6–Hf2 2.058 → 2.161", "O4–Al1 1.814 → 1.725", "O7–Hf2 2.192 → 2.272", "Hf3–O5 2.300 → 2.230"], "columns": "atom | place at x = 0, in Å from the defect's middle | move to x = 1, in Å | moments at x = 0 and 1, in μB | Bader charges likewise", "nearest_atoms": ["Al1 | 0.00 0.00 0.00 | 0.00 -0.16 0.06 | 0.02 0.00 | 2.56 2.56", "O1 | 0.00 1.11 1.29 | 0.00 -0.02 -0.04 | 0.01 0.00 | -1.49 -1.49", "O2 | -1.27 -0.14 -1.12 | 0.01 -0.02 0.00 | 0.02 0.00 | -1.49 -1.49", "O3 | 1.26 -0.14 -1.13 | -0.01 -0.02 0.00 | 0.02 0.00 | -1.49 -1.49", "O4 | 0.00 -1.40 1.15 | 0.00 -0.01 0.09 | 0.78 0.00 | -0.91 -1.49", "Hf1 | 0.00 -0.09 3.10 | 0.00 -0.07 -0.08 | 0.00 0.00 | 2.84 2.84", "O5 | -2.05 -0.21 2.60 | -0.05 0.05 0.04 | 0.03 0.00 | -1.53 -1.54", "Hf2 | 0.00 -3.56 1.58 | 0.00 0.14 0.00 | 0.01 0.00 | 2.83 2.84", "Hf3 | -3.30 -0.17 4.54 | 0.01 0.01 -0.01 | 0.00 0.00 | 2.85 2.85", "O6 | -0.01 -5.57 1.14 | 0.00 0.04 0.00 | 0.00 0.00 | -1.53 -1.55", "O7 | 0.00 -4.67 3.47 | 0.00 0.00 0.01 | 0.00 0.00 | -1.53 -1.54"]}, "curves_in_HSE06": {"columns": "x | Q in u½Å | the cell's energy in eV above its own minimum, of Al_Si(0) | of Al_Si(-1). Brackets mark a point that the curve leaves out, as one charge's electrons are changing their state there or before it, and a dash one that wasn't obtained.", "points": ["-1.79 | -5.22 | 2.596 | 7.024", "-1.31 | -3.81 | 1.396 | 4.977", "-0.86 | -2.49 | 0.600 | 3.335", "-0.43 | -1.26 | 0.153 | 2.060", "0.00 | 0.00 | 0.000 | 1.046", "0.25 | 0.73 | 0.047 | 0.604", "0.50 | 1.46 | 0.176 | 0.275", "0.75 | 2.18 | (0.330) | 0.071", "1.00 | 2.91 | (0.446) | 0.000", "1.35 | 3.94 | (0.675) | 0.152", "1.70 | 4.95 | (1.136) | 0.616", "2.04 | 5.93 | – | 1.418", "2.38 | 6.93 | – | 2.621"]}, "host_crystal": {"primitive_cell_Å": ["3.2906 3.2906 2.9854", "-3.2906 -3.2906 2.9854", "3.2906 -3.2906 -2.9854"], "supercell_matrix": [[3, 1, 1], [-1, 0, 2], [-2, -3, -2]], "nearest_image_Å": 13.7, "means_over_directions_in_r²SCAN": {"optical_permittivity": 3.72, "static_permittivity": 11.6, "mean_longitudinal_optical_phonon_meV": 95}, "masses_of_one_band_and_valley_in_HSE06": {"electron": {"density_of_states": 6.1, "harmonic_mean": 2.6}, "hole": {"density_of_states": 3.6, "harmonic_mean": 2.3}}}, "notes_on_the_results": {"notes_with_values_in_HSE06_unless_they_name_another_method": ["The search for starts, in HSE06 or r²SCAN, met a state well under its own lowest Al_Si(0), at this charge or another, in which the host had rearranged further or another defect had formed. That state wasn't taken as a start.", "In HSE06, DD-r²SCAN and HISS the carrier changes its orbital on the defect between the minima. The curves keep to one orbital, so barriers beyond that change are less sure."]}, "run_times": ["HSE06 relaxation and search for lower electronic states in our DFT code, 3 runs (180 atoms): 29 to 35 s each on one H100.", "HSE06 in our DFT code: both charges' relaxations, the points of both curves, and the searches for lower electronic states (180 atoms): 229 s on one H100.", "HSE06 relaxation of the perfect supercell, and band edges in the primitive cell, in our DFT code (180 atoms): 23 s on one H200.", "HSE06 electron–phonon couplings with the band edges in our DFT code (180 atoms): 274 s on one H100.", "DD-r²SCAN in our DFT code: both charges' relaxations, the points of both curves, and the searches for lower electronic states (180 atoms): 315 s on one H100.", "DD-r²SCAN relaxation of the perfect supercell, and band edges in the primitive cell, in our DFT code (180 atoms): 21 s on one H200.", "HISS in our DFT code: both charges' relaxations, the points of both curves, and the searches for lower electronic states (180 atoms): 289 s on one H100.", "HISS relaxation of the perfect supercell, and band edges in the primitive cell, in our DFT code (180 atoms): 57 s on one H200.", "r²SCAN in our DFT code: both charges' relaxations, the points of both curves, and the searches for lower electronic states (180 atoms): 1,069 s on 32 vCPUs (AMD EPYC 9755).", "r²SCAN relaxation of the perfect supercell, and band edges in the primitive cell, in our DFT code (180 atoms): 29 s on 32 vCPUs (AMD EPYC)."]}